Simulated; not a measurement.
{"formula": "Mg3MnO4", "space_group": "I4/mmm", "property": "magnetic ordering temperature, exchange couplings and magnons", "method": {"name": "r²SCAN linear response, with a classical Monte Carlo", "program": "The DFT code and UppASD 6.0.2"}, "notes": ["The spins are turned slightly, with all the electrons free to relax, and the energy is mapped on E = −Σ J e·e over pairs of unit vectors, so a positive J favours parallel spins.", "The response leaves out the U with which the crystal was relaxed.", "The Curie–Weiss temperature is much rougher than an ordering temperature, and can have the wrong sign where couplings compete.", "A coupling's neighbours are the number of such pairs that an atom of its first site has, on average.", "With the same couplings, quantum spins S would have mean-field and Curie–Weiss temperatures (S + 1)/S times as large as these classical ones.", "The remaining notes are on the crystal's structure and ground state.", "In our tests on oxides of divalent Mn or Ni, the gap in r²SCAN with a U was mostly too narrow, by up to 1.8 eV.", "r²SCAN+U can choose the wrong magnetic order, or give one to a crystal that really has none."], "caution": "Some of these results are doubtful; see the notes after them.", "values": {"neel_temperature_K": 106, "mean_field_temperature_K": 251, "curie_weiss_temperature_K": -256, "model_keeps_the_order": true, "magnon_bandwidth_meV": 26, "fastest_magnon_speed_km_per_s": 12, "mean_spins_with_what_they_induce_μB": {"Mn": 4.94}, "chief_couplings": [{"pair": "Mn–Mn", "distance_Å": 4.28, "neighbours": 4, "spins": "opposed", "J_meV": -16.4}, {"pair": "Mn–Mn", "distance_Å": 5.24, "neighbours": 8, "spins": "half opposed", "J_meV": 0.03}, {"pair": "Mn–Mn", "distance_Å": 6.05, "neighbours": 4, "spins": "parallel", "J_meV": -0.26}]}, "structure": {"cell": {"a": 4.278, "c": 8.567}, "sites": [["Mg", "2a", 0, 0, 0], ["Mg", "4d", 0, 0.5, 0.25], ["Mn", "2b", 0, 0, 0.5], ["O", "4c", 0, 0.5, 0], ["O", "4e", 0, 0, 0.2408]], "relaxed_in": "r²SCAN+U (U = 1.7 eV on Mn)", "starting_structure": "a calculated one from the Materials Project"}, "ground_state": {"method": "r²SCAN+U", "program": "dft", "energy_above_hull_meV_per_atom": 24, "magnetic_order": "antiferromagnetic"}, "notes_on_the_results": {"notes": ["In this calculation it is an insulator.", "All of one atom's couplings add up to: Mn +64.9 meV. In such a sum each counts as positive where it favours this order. The model fades them out between 7 and 14 Å, and each sum is of the faded ones, though the chief couplings are given whole. In the model, parallel spins lie 66 meV per spin above this order, with the structure held.", "In the model this order is stable against every small turn, so no spiral, canting or other order lies lower.", "In one direction its order has next to no stiffness, since its layers or chains are hardly coupled or since couplings cancel, and a lone layer or chain of such spins never quite orders. So the Monte Carlo's figure is only an estimate: the temperature at which the order spreads across the finite sample that was simulated, or across one of its layers. Whether and where the real crystal orders would depend on its anisotropy and on quantum fluctuations, which are left out.", "The magnons are from linear spin-wave theory without anisotropy. The long waves' speed in the slowest direction couldn't be settled.", "The response is on a k-mesh of 180 points, with a smearing of 0.05 eV.", "For Cr, Mn, Fe and Ni, r²SCAN's couplings are usually too strong (judging by Alaei et al., arXiv:2504.15764). Classical spins order too low, which partly hides that in the temperature."]}, "run_times": {"this_property": ["r²SCAN single point (16 atoms, 5×5×5 k-mesh, spin-polarised, light settings): 9 s on 4 vCPUs (AMD EPYC).", "r²SCAN single point with exchange couplings (16 atoms, 180 k-points, spin-polarised): 2.4 min on 16 vCPUs (Intel Xeon).", "UppASD, classical Heisenberg Monte Carlo temperature scan with the model's ground state and spin waves (2 spins and 150 couplings per cell, supercells of some thousands of spins): 2.6 min on 2 vCPUs (AMD EPYC).", "Together these used 45 vCPU-minutes."]}}